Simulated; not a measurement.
{"formula": "Tl2Ca3Cl8", "space_group": "C2/m", "property": "orbital make-up of the electronic states", "method": {"name": "r²SCAN+rVV10, with Löwdin's projections of the states", "program": "our DFT code", "known_error": "In our tests on 61 crystals, our DFT code and VASP agreed within 0.05 eV on a centre and 1 point on a share nine times in ten, but another choice of orbitals often changes a share by 10 to 60% of itself, and typically moves a centre by 0.1 eV, or by 0.3 for an early metal's d and 0.7 for a metal's p."}, "notes": ["Our DFT code projects the states on free atoms' orbitals, made orthogonal by Löwdin's method, and our own script averages over energy, so counts and shares are approximate.", "A shell's centre is the mean energy of the middle 80% of its filled states, over all its element's atoms, and its marks are the means around their 10% and 90% points. Its count includes its share of the bonds, so a formally empty shell has one too.", "Energies are from the valence-band top, and states are counted down to −17 eV. A shell may have gaps between its marks, so its centre is a mean and needn't be a level. Weight in a distant band can pull a mark far out, and the centre too.", "The shares of the highest filled and the lowest empty state are means over any states that are degenerate with them. Those within 0.3 eV can differ, since a flatter band nearby can outweigh that state.", "The rest of the states lies in shells that aren't named, such as most elements' outer s, or in no orbital, as between the atoms. Most metals' empty p shells aren't projected on, so their neighbours' counts and shares take in part of that weight.", "The empty d shell of Ca is projected on for the shares, and not for the counts.", "The d shell of Ca is wide enough to take in part of the neighbours' states, so its weight in the filled states can be too high.", "These states are calculated without spin–orbit coupling, which would split Tl 6p.", "The remaining notes are on the crystal's structure and ground state.", "Without spin–orbit coupling, the gap in r²SCAN+rVV10 of a halide of Tl or Pb is typically about 10% too narrow.", "With spin–orbit coupling a gap in r²SCAN+rVV10 is usually too narrow, so it needn't be nearer the real one than the gap without."], "values": {"filled_shells": {"Tl 6s": {"electrons_per_atom": 2.0, "centre_eV": -2.61, "lower_mark_eV": -3.9, "upper_mark_eV": -0.1}, "Tl 6p": {"electrons_per_atom": 0.7, "centre_eV": null, "lower_mark_eV": null, "upper_mark_eV": -1.3}, "Cl 3p": {"electrons_per_atom": 5.7, "centre_eV": -1.66, "lower_mark_eV": -2.6, "upper_mark_eV": -0.8}}, "shares_within_0.3_eV_of_the_valence_band_top_percent": {"Cl 3p": 63, "Tl 6s": 33, "Ca 3d": 3, "the rest": 2}, "shares_within_0.3_eV_of_the_conduction_band_bottom_percent": {"Tl 6p": 72, "Ca 3d": 10, "Cl 3p": 5, "the rest": 13}, "shares_of_the_highest_filled_state_percent": {"Cl 3p": 66, "Tl 6s": 31, "Ca 3d": 1, "the rest": 1}, "shares_of_the_lowest_empty_state_percent": {"Tl 6p": 69, "Ca 3d": 2, "Cl 3p": 1, "the rest": 28}}, "structure": {"cell": {"a": 15.149, "b": 8.149, "c": 7.025, "beta": 108.77}, "sites": [["Tl", "4i", 0.2717, 0, 0.8376], ["Ca", "2a", 0, 0, 0], ["Ca", "4h", 0, 0.2585, 0.5], ["Cl", "4i", 0.1004, 0, 0.4041], ["Cl", "4i", 0.3865, 0, 0.5426], ["Cl", "8j", 0.1045, 0.23, 0.8945]], "relaxed_in": "r²SCAN+rVV10", "starting_structure": "a calculated one from the Alexandria database"}, "ground_state": {"method": "r²SCAN+rVV10", "program": "our DFT code", "energy_above_hull_meV_per_atom": 44, "magnetic_order": "none"}, "notes_on_the_results": {"notes": ["Part of Tl 6p lies far down, among the s bands, which pull its lower mark down to −13.8 eV, and can pull its centre too, which comes out at −4.37 eV, so neither is given as a value."]}, "run_times": {"this_property": ["Our DFT code, r²SCAN+rVV10 single point with density of states, 2 runs (13 atoms, 4×4×4 k-mesh, 576-point k-mesh for the density of states): 23 to 47 s each on 16 vCPUs.", "Of these, the runs added for the analysis of the shells (methods run: r²SCAN+rVV10) used 13 vCPU-minutes.", "Of these, the runs added for the analysis of the band edges (methods run: r²SCAN+rVV10) used 6.1 vCPU-minutes.", "A calculation may also rest on runs that weren't added for it."]}}